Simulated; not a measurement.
{"formula": "YAl11", "space_group": "I4_1/amd", "property": "Bader charges", "method": {"name": "r²SCAN, with Bader's analysis of the density", "program": "our DFT code", "known_error": "In our tests on over 100 crystals, our DFT code's and VASP's mean charges of an element differed by 0.01 e in the median, and by about 0.3 e at most, in perchlorates, where our DFT code's match a calculation with all the electrons."}, "notes": ["Sites are numbered by element in the order of the structure's list, and are given only where an element's atoms differ by 0.05 e or more.", "A Bader charge is not an oxidation state: in a salt it's usually smaller, and in an alloy it also counts how the atoms share the space.", "Our own script averages the atoms' charges, and gives any maximum of the density on a bond between two like atoms of a non-metal or metalloid to those atoms.", "Electrons between the atoms, as in an electride, count as an atom's unless the density has a maximum there."], "structure": {"origin_choice": 2, "cell": {"a": 10.852, "c": 7.208}, "sites": [["Y", "4a", 0, 0.75, 0.125], ["Al", "4b", 0, 0.25, 0.375], ["Al", "8d", 0, 0, 0.5], ["Al", "32i", 0.1218, 0.0435, 0.179]], "relaxed_in": "r²SCAN", "starting_structure": "a calculated one from the Alexandria database"}, "values": {"mean_charges_e": {"Y": 1.64, "Al": -0.15}, "charges_of_unlike_sites_e": {"Al1": 0.23, "Al2": -0.37, "Al3": -0.14}, "mean_basin_volumes_Å3": {"Y": 17.9, "Al": 17.7}}, "ground_state": {"method": "r²SCAN", "program": "our DFT code", "energy_above_hull_meV_per_atom": 97, "magnetic_order": "none"}, "run_times": {"this_property": ["Our DFT code, r²SCAN single point with Bader charges (24 atoms, 256 k-points): 14 s on 16 vCPUs (AMD EPYC)."]}}